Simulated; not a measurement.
{"formula": "RuTe2", "space_group": "Pa-3", "property": "point defect", "of": {"defect": "Ru vacancy"}, "method": {"name": "r²SCAN supercell at one k-point, searched from several starting structures in PBEsol, corrected for its size, and set against HSE06's band edges", "program": "VASP 6.6.1, with our DFT code for the band edges and the permittivity, and pydefect 0.10.1 for the correction"}, "notes": ["Charges from +4 to −2 were calculated, in a supercell of 48 atoms whose images lie 11.2 Å apart. There, at one mean-value k-point, away from Γ, VASP relaxed 23 defect structures with PBEsol, and then, with r²SCAN, the best at each charge that the defect held. A relaxation stops, often at its first step in the second functional, once it is predicted to gain under 4 meV more in the first or 8 meV in the second, and that gain is counted. One that runs out of steps may have up to 50 meV left. The size correction (after Kumagai and Oba) uses a static permittivity of 23, from our DFT code's perturbation theory with r²SCAN. That functional gives this crystal a direct gap of only 0.51 eV, so the permittivity is a rough one, from a coarse k-mesh that avoids the points of high symmetry.", "The remaining notes are on the crystal's structure and ground state.", "A real form can lie above another if it is made at high pressure or temperature. DFT can also misrank two forms, as r²SCAN puts rutile above anatase, and hcp Co above bcc."], "caution": "Some of these results are doubtful; see the notes after them.", "structure": {"cell": {"a": 6.442}, "sites": [["Ru", "4a", 0, 0, 0], ["Te", "8c", 0.3734, 0.3734, 0.3734]], "relaxed_in": "r²SCAN", "starting_structure": "a measured one from the Crystallography Open Database"}, "values": {"host_band_gap_eV": 0.74, "stable_charges": [2, 1, 0], "further_charges_may_be_stable": true, "transition_levels": [{"charges": "+2/+1", "above_valence_band_eV": 0.48, "below_conduction_band_eV": 0.26}, {"charges": "+1/0", "above_valence_band_eV": 0.71, "below_conduction_band_eV": 0.03}], "formation_energy_with_fermi_level_at_valence_band_top_eV": {"+2": 0.17, "+1": 0.65, "0": 1.35, "-1": 2.29, "-2": 3.26}, "formation_energy_with_fermi_level_in_mid_gap_eV": 0.91, "growth_for_these_energies": {"favours_the_defect": "most", "chemical_potentials_from_elements_at_0_K_eV": {"Ru": -1.16}, "in_equilibrium_with": ["elemental Te"]}, "opposite_growth": {"chemical_potentials_from_elements_at_0_K_eV": {"Ru": 0.0}, "in_equilibrium_with": ["elemental Ru"], "adds_to_formation_energy_eV": 1.16}, "unpaired_electrons": {"+2": 2, "+1": null, "0": null}, "capture_of_a_carrier": {"charge_before": 1, "captures": "hole", "zero_phonon_line_eV": 0.48, "relaxation_energy_eV": 0.12, "mean_phonon_energy_meV": 18, "huang_rhys_factor": 6.5, "classical_barrier_to_nonradiative_capture_eV": 0.27, "emission_peak_if_radiative_eV": 0.36, "emission_width_at_300_K_eV": 0.19}}, "ground_state": {"method": "r²SCAN", "program": "our DFT code", "energy_above_hull_meV_per_atom": 11, "magnetic_order": "none"}, "notes_on_the_results": {"notes": ["Aligned by the mean electrostatic potential, HSE06's valence-band top lies 0.37 eV below r²SCAN's, and its conduction-band bottom 0.07 eV above r²SCAN's, whose gap is 0.30 eV with the supercell's settings. These values leave out spin–orbit coupling, which narrows the ground state's gap by 0.02 eV. Unless it is said below, a deep level stays put while those edges move, so its depth changes by that edge's shift.", "No negative state was found to be stable in the gap (though the crossing (0/−1) lies only 0.20 eV inside the conduction band).", "At a charge of 0, its 6 nearest Te (at first 2.67 Å away) move about 0.05 Å outwards. At a charge of +1, with one unpaired electron, its 6 nearest Te (at first 2.67 Å away) move about 0.05 Å outwards. At a charge of +2, with two unpaired electrons, its 6 nearest Te (at first 2.67 Å away) move about 0.1 Å outwards. At a charge of +4, its 6 nearest Te (at first 2.67 Å away) move about 0.15 Å outwards.", "At a charge of +1 the defect can capture a hole from the valence-band top, which frees 0.48 eV. The atoms then move, by 1.7 amu^½ Å in mass-weighted distance, and give 0.12 eV to phonons, so the emission peaks at 0.36 eV. Of that relaxation, 0.03 eV is the correction for the cell's size, mostly for the ions' polarisation beyond it. The motion and its forces are only those within the cell. By the forces that set off that motion, the phonons' mean energy is 18 meV, and so the Huang–Rhys factor is 6.5. That makes the band 0.11 eV wide at half its height in the cold, and 0.19 eV at 300 K. The two states' parabolas cross 0.27 eV up, which is the classical barrier to capture without light. Any error in HSE06's gap passes into these energies. Stiff modes rule the phonons' mean energy, so the Huang–Rhys factor is a lower bound. In our tests in GaN, this method's emission peaks were 0.15 to 0.9 eV too low.", "The spin isn't settled, since with three unpaired electrons the charge of +1 lies only about 0.12 eV higher than with one; and with two unpaired electrons the charge of 0 lies only about 0.03 eV higher than with none.", "The charge +3 misses being stable by 0.28 eV. But its hole is taken to move with the valence-band top from r²SCAN to HSE06, which adds 0.37 eV, while those at +4 aren't, in much the same structure. So it may be stable, and its energy and levels aren't settled. Two or more of the vacancy's holes can bond the anions around it in many ways, and the search began from few of those. In our tests on cations' vacancies a wider one lowered some states by over 1 eV, and changed the stable charges of 25 of 38, mostly by adding a positive one low in the gap. So at the charges that hold that many holes the energy may be too high, and a stable charge or a level may be missing or wrong. Whether a charge more positive than +2 is stable isn't known, since that turns on an energy that this method can't give.", "These numbers aren't settled, and are only for information. With the Fermi level at the valence-band top, the formation energy came out at −0.43 eV at a charge of +4 and 0.15 eV at +3. Counted from the valence-band top, the runs put the level (+4/+2) at 0.30 eV.", "At a charge of −1, where it isn't stable, the last carriers may be the band's own, which only so small a cell holds near the defect. The charge +1 is stable by only 0.12 eV, which is within this method's error, so it may not be stable at all. Each charge's spin was chosen at a k-point that splits degenerate levels, and in PBEsol unless another came close there, so a higher one may be the true one.", "The remaining notes are on the crystal's structure and ground state.", "The crystal lies 11 meV per atom above another structure of this formula, a measured one (COD 1528256) in space group Pnnm.", "In r²SCAN, a gap as narrow as this crystal's is often half the real one, or less."], "on_the_method": {"known_error": "This sort of defect wasn't checked systematically, but donors' levels deeper than 0.1 eV were 0.4 eV from measured ones on average, and anion vacancies' 0.6 eV; formation energies were 0.5 eV off for Schottky and Frenkel pairs, nearly all in halides, and a like calculation of neutral oxygen vacancies was 0.8 eV off."}}, "run_times": {"this_property": ["Our DFT code, r²SCAN single point (12 atoms, 32 k-points): 6 s on 4 vCPUs (AMD EPYC).", "Our DFT code, HSE06 single point with band energies (12 atoms, 54 k-points, bands at 2 k-points): 60 s on 16 vCPUs (AMD EPYC).", "Our DFT code, HSE06 single point (12 atoms, 54 k-points): 33 s on 16 vCPUs (AMD EPYC).", "Our DFT code, r²SCAN single point with band energies (12 atoms, 5×5×5 k-mesh, bands at 4 k-points): 8 s on 4 vCPUs (AMD EPYC).", "Our DFT code, r²SCAN DFPT permittivity and Born charges with their ground state (12 atoms, 32 k-points): 7.3 min on 4 vCPUs (AMD EPYC).", "Our DFT code, r²SCAN DFPT Γ-point phonons with their ground state (12 atoms, 32 k-points): 5.4 min on 16 vCPUs (AMD EPYC).", "pydefect, finite-size charge corrections, 29 runs: 1 to 3 s each on 4 vCPUs, summing to 66 s.", "Its runs, timed or not, include those on the perfect crystal, and any on an element, but not those behind its hull of competing phases."]}}